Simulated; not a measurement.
{"formula": "Mg6Ag5Au", "space_group": "Cmmm", "property": "orbital make-up of the electronic states", "method": {"name": "r²SCAN, with Löwdin's projections of the states", "program": "our DFT code", "known_error": "In our tests on 61 crystals, our DFT code and VASP agreed within 0.05 eV on a centre and 1 point on a share nine times in ten, but another choice of orbitals often changes a share by 10 to 60% of itself, and typically moves a centre by 0.1 eV, or by 0.3 for an early metal's d and 0.7 for a metal's p."}, "notes": ["Our DFT code projects the states on free atoms' orbitals, made orthogonal by Löwdin's method, and our own script averages over energy, so counts and shares are approximate.", "A shell's centre is the mean energy of the middle 80% of its filled states, over all its element's atoms, and its marks are the means around their 10% and 90% points. Its count includes its share of the bonds, so a formally empty shell has one too.", "Energies are from the Fermi level, and states are counted down to −12 eV. A shell may have gaps between its marks, so its centre is a mean and needn't be a level. Weight in a distant band can pull a mark far out, and the centre too.", "Densities of states are of both spins, and are converged to about 5%, except beside narrow peaks and in dips. Those at the Fermi level are averaged over about 0.1 eV, so beside a steep edge they take in its tail.", "These states are calculated without spin–orbit coupling, which would split Au 5d."], "caution": "Some of these results are doubtful; see the notes after them.", "structure": {"cell": {"a": 4.691, "b": 14.084, "c": 6.508}, "sites": [["Mg", "4k", 0, 0, 0.2555], ["Mg", "8n", 0, 0.3358, 0.251], ["Ag", "2b", 0.5, 0, 0], ["Ag", "4i", 0, 0.1666, 0], ["Ag", "4j", 0, 0.1711, 0.5], ["Au", "2c", 0.5, 0, 0.5]], "relaxed_in": "r²SCAN", "starting_structure": "a calculated one from the Alexandria database"}, "values": {"filled_shells": {"Ag 4d": {"electrons_per_atom": 9.9, "centre_eV": -5.39, "lower_mark_eV": -6.1, "upper_mark_eV": -4.6}, "Au 5d": {"electrons_per_atom": 9.8, "centre_eV": -5.07, "lower_mark_eV": -6.0, "upper_mark_eV": -4.2}}, "states_at_the_fermi_level_per_eV_per_atom": 0.26, "mean_states_per_eV_per_atom_in_ranges_from_the_fermi_level": {"−1.5 to 0 eV": 0.3, "−0.3 to 0 eV": 0.28, "0 to 0.3 eV": 0.26, "0 to 1.5 eV": 0.25}, "shares_at_the_fermi_level_percent": {"Ag 4d": 4, "Au 5d": 1, "the rest": 95}, "states_at_the_fermi_level_per_eV_per_atom_of_its_element": {"Ag 4d": 0.024, "Au 5d": 0.039}}, "ground_state": {"method": "r²SCAN", "program": "our DFT code", "energy_above_hull_meV_per_atom": 0, "magnetic_order": "none"}, "notes_on_the_results": {"notes": ["Within 1.5 eV of the Fermi level the density of states, per eV and atom and averaged over about 0.1 eV, is highest (0.32) at −1.05 eV. Within 1.5 eV of the Fermi level it is lowest (0.23) at +0.85 eV.", "The rest of the states lies in shells that aren't named, such as most elements' outer s, or in no orbital, as between the atoms. At the Fermi level it is so large that the named shells are a poor description. Most metals' empty p shells aren't projected on, so their neighbours' counts and shares take in part of that weight."]}, "run_times": {"this_property": ["Our DFT code, r²SCAN single point with density of states (12 atoms, 384 k-points, 2,250-point k-mesh for the density of states): 44 s on 16 vCPUs (AMD EPYC)."]}}